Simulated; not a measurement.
{"material": "amorphous SiO₂/largely crystalline HfO₂ with an oxide layer of 75% Mo and 25% Te", "family": "dipole layers between amorphous silica and largely crystalline hafnia", "design": {"dopant": "Te", "codopant": "Mo", "share": 75}, "added_cations_1e14_per_cm2": {"Mo": 5.44, "Te": 1.81}, "method": "Learned potentials made this structure. NEP89 quenched the two films, and PET-MAD relaxed them, and then, with every mass set to 25 u, melted the middle of the stack at 5000 K, held it at 3200 K for 4.5 ps, cooled it to 1400 K in 9 ps and then to 100 K, and relaxed it. r²SCAN at 500 eV (PAW, Γ point, dipole correction) then relaxed it for up to 12 steps, towards 0.12 eV/Å. Atoms tagged 0 stayed where the potentials put them, and those tagged 2 moved as one body. The undoped stacks' and crystalline oxides' values were calculated beforehand in the DFT code, with the same PAW files. A threshold shift is the vacuum step of a blank, which is the same stack with a layer of HfO₂, less this stack's.", "check_against_measurements": "This method missed its check: for six elements, differences between mean shifts were 0.32 V off, where 0.25 was allowed and predicting no change gives 0.44. That supports a large change's direction, and not its size. The other quantities are unchecked. No measured shift was compared for Mo. No measured shift was compared for Te.", "limits": "There is no silicon channel, gate metal or fixed charge, and the layer was put at the interface by hand. The potentials have no explicit long-range electrostatics. PET-MAD's energies favour large dipoles more than r²SCAN's do, so it probably exaggerates differences between layers. The slab's free faces can set its gap. The melt's height is fixed by an assumed volume for each oxide, which the added thickness mostly repeats.", "note": "This is one small glass. Its step scatters from glass to glass by 0.6 to 1.2 V, depending on the layer, so only the mean of many is a prediction. A state's shares are as the DFT code divides it among the atoms, and another division would give other shares.", "zero_of_the_shifts": "The blank only adds HfO₂ to HfO₂, which should shift nothing, yet its vacuum step lies 0.26 ± 0.05 V from that of the stack with no layer, for an unknown cause. So the zero of these shifts is unsure by about that much, and those from the blank were mostly more negative than the measured ones.", "threshold_shift_of_all_cells_V": {"mean": -0.479, "standard_error": 0.072, "cells": 123, "mean_from_the_stack_with_no_layer": -0.195}, "r2SCAN": {"vacuum_step_hafnia_less_silica_eV": -0.188, "slab_gap_eV": 2.342, "highest_filled_state_shares": {"Si": 0.0, "O": 0.95, "Hf": 0.05, "Mo": 0.0, "Te": 0.0}, "lowest_empty_state_shares": {"Si": 0.0, "O": 0.34, "Hf": 0.05, "Mo": 0.61, "Te": 0.0}, "threshold_shift_V": -1.338, "largest_force_left_eV_per_angstrom": 0.105, "dopants": {"Mo": {"effective_coordination_number": 4.11, "oxygen_bond_angstrom": 1.802, "share_of_its_oxygens_on_Si": 0.15, "share_of_its_oxygens_on_Hf": 0.52}, "Te": {"effective_coordination_number": 2.96, "oxygen_bond_angstrom": 1.869, "share_of_its_oxygens_on_Si": 0.5, "share_of_its_oxygens_on_Hf": 0.33}}, "Si_O_Si_bridges": 43, "oxygens_on_one_Si": 10, "O_O_bonds": 0}, "structure_from_the_learned_potentials": {"cell_angstrom": [10.5, 10.5, 31.0], "elements": "Si Si O O Si O Si O Si Si O O O O O O Si O O Si O O Si O O O O O Si O O O O Si O O Si Si O O Si O Si Si O O Si Si O O O O O O Si O O O O O O O Si O O Si O Si Si O O Si O O O Hf Hf O Hf Hf O Hf Hf O O O O O O Hf O O O O O O O O O Hf Hf O O O Hf Hf O O O Hf O O O O Hf O Hf O O Hf Hf O Hf Hf Hf Hf O O O O O Hf O Hf O O O O O Hf O O O Hf O Mo O Mo O O O Mo O Mo O O O Te O O O O O Mo O O Te O O O O O O Mo", "tags": "101011110001111000100001101100000001100111100011101010011100011000010001112212221112122122111221222121121112122221211122121121211122221121211122111111111111111111111111111111", "positions_angstrom": [[1.35, 5.471, 12.916], [3.743, 7.962, 6.355], [10.253, 8.263, 13.626], [6.683, 7.696, 8.25], [10.048, 7.568, 12.18], [1.325, 7.878, 9.649], [6.909, 10.149, 11.944], [2.723, 5.636, 9.412], [7.82, 4.75, 7.408], [2.595, 2.684, 7.684], [5.491, 1.182, 6.521], [3.159, 10.49, 13.239], [2.1, 4.244, 12.143], [5.767, 0.422, 12.796], [6.386, 9.937, 10.425], [7.615, 5.301, 8.926], [2.109, 6.927, 8.664], [10.08, 1.79, 8.52], [6.402, 6.772, 10.713], [6.416, 6.373, 9.134], [4.412, 10.348, 8.483], [3.906, 3.559, 8.003], [4.159, 0.345, 6.947], [7.122, 3.114, 17.736], [7.256, 8.681, 12.497], [9.396, 4.462, 7.244], [3.876, 2.376, 12.676], [4.182, 0.739, 10.78], [6.806, 7.455, 6.638], [1.114, 6.364, 7.532], [6.284, 1.548, 9.018], [2.072, 2.208, 9.12], [2.573, 7.153, 5.503], [4.028, 4.717, 9.124], [5.128, 5.672, 8.471], [0.227, 1.886, 11.091], [0.013, 8.79, 9.526], [6.64, 1.864, 7.452], [7.368, 5.939, 6.382], [2.527, 6.225, 13.735], [2.904, 10.315, 14.844], [0.764, 6.568, 11.857], [0.32, 8.485, 15.163], [9.496, 8.738, 6.71], [3.752, 9.564, 6.055], [1.523, 3.654, 7.011], [4.241, 0.849, 12.393], [0.706, 1.402, 9.588], [4.311, 4.009, 10.557], [0.493, 5.216, 5.315], [8.695, 6.603, 12.213], [6.892, 3.44, 7.175], [8.624, 3.401, 12.41], [9.544, 8.254, 8.271], [1.056, 6.641, 5.94], [9.766, 8.602, 10.961], [4.665, 7.848, 12.868], [0.667, 10.282, 9.511], [3.296, 7.754, 7.919], [2.926, 1.389, 6.794], [8.011, 1.134, 7.055], [4.205, 9.548, 15.452], [3.69, 3.844, 12.058], [10.473, 7.84, 5.758], [5.292, 7.533, 6.022], [9.605, 1.288, 7.026], [10.063, 10.273, 6.645], [5.322, 0.407, 9.674], [0.107, 3.94, 6.307], [7.954, 8.522, 6.168], [10.096, 2.412, 5.918], [7.071, 7.105, 12.154], [10.122, 2.436, 19.874], [8.412, 9.422, 21.457], [1.927, 4.08, 23.868], [8.646, 0.579, 25.25], [8.183, 7.616, 17.239], [4.645, 7.585, 23.675], [3.4, 0.582, 25.26], [6.061, 2.331, 24.149], [2.227, 6.143, 18.421], [6.933, 9.376, 19.985], [1.707, 2.115, 20.23], [9.897, 4.084, 23.664], [3.52, 2.606, 20.968], [9.896, 0.582, 23.668], [4.696, 2.335, 25.626], [2.75, 0.2, 20.859], [4.646, 0.585, 23.672], [0.813, 5.832, 24.15], [8.618, 2.428, 21.923], [5.526, 4.415, 15.932], [5.808, 2.323, 22.068], [9.895, 7.583, 23.665], [1.926, 7.583, 23.87], [3.508, 5.641, 21.415], [9.944, 2.334, 25.624], [7.504, 9.332, 25.674], [7.503, 5.827, 25.679], [8.535, 5.06, 13.871], [6.061, 9.332, 24.152], [5.754, 4.46, 19.84], [2.174, 9.262, 18.467], [2.253, 2.332, 25.685], [9.632, 7.719, 21.529], [9.566, 0.743, 21.562], [1.203, 4.171, 20.298], [2.254, 9.332, 25.684], [5.581, 0.311, 19.91], [3.398, 7.582, 25.262], [7.175, 0.581, 23.858], [4.646, 4.089, 23.674], [1.926, 0.582, 23.872], [5.587, 9.319, 21.981], [0.813, 2.331, 24.153], [1.232, 4.381, 16.481], [1.836, 6.064, 20.478], [8.321, 7.711, 19.36], [9.945, 9.328, 25.624], [8.65, 7.578, 25.251], [9.74, 4.0, 21.403], [7.502, 2.329, 25.673], [4.631, 0.766, 21.5], [4.677, 7.448, 21.597], [0.812, 9.331, 24.153], [4.852, 4.05, 21.491], [7.176, 4.082, 23.859], [5.864, 7.572, 20.004], [8.267, 0.593, 11.911], [0.472, 9.301, 22.057], [7.172, 7.579, 23.866], [3.398, 4.081, 25.261], [9.944, 5.829, 25.621], [8.649, 4.079, 25.249], [5.975, 5.858, 22.026], [8.502, 4.157, 19.645], [4.695, 5.832, 25.636], [9.429, 1.992, 17.365], [2.252, 5.832, 25.681], [7.18, 5.834, 19.962], [8.223, 5.966, 15.648], [2.886, 8.039, 20.878], [4.697, 9.334, 25.63], [6.058, 5.829, 24.157], [0.515, 7.727, 20.016], [5.936, 9.775, 16.263], [0.04, 5.031, 13.775], [8.612, 2.336, 18.793], [1.44, 9.66, 15.053], [2.407, 1.835, 18.323], [6.641, 6.12, 13.361], [4.406, 6.444, 13.823], [4.885, 0.663, 17.364], [1.057, 5.96, 17.076], [6.7, 8.243, 15.774], [6.812, 0.404, 15.39], [2.811, 1.312, 15.528], [9.541, 1.827, 12.605], [0.707, 2.156, 22.046], [6.956, 9.356, 17.884], [7.967, 3.579, 15.102], [7.122, 5.886, 17.832], [8.633, 5.889, 21.426], [7.1, 4.461, 16.506], [1.189, 7.194, 15.709], [9.591, 8.641, 16.181], [3.721, 2.087, 17.038], [0.558, 5.988, 22.029], [0.43, 0.218, 19.961], [4.57, 4.723, 13.062], [8.15, 0.787, 19.622], [9.939, 6.233, 17.68], [4.549, 6.766, 15.472], [1.652, 9.33, 20.067]]}, "structure_after_r2SCAN": {"cell_angstrom": [10.5, 10.5, 31.0], "elements": "Si Si O O Si O Si O Si Si O O O O O O Si O O Si O O Si O O O O O Si O O O O Si O O Si Si O O Si O Si Si O O Si Si O O O O O O Si O O O O O O O Si O O Si O Si Si O O Si O O O Hf Hf O Hf Hf O Hf Hf O O O O O O Hf O O O O O O O O O Hf Hf O O O Hf Hf O O O Hf O O O O Hf O Hf O O Hf Hf O Hf Hf Hf Hf O O O O O Hf O Hf O O O O O Hf O O O Hf O Mo O Mo O O O Mo O Mo O O O Te O O O O O Mo O O Te O O O O O O Mo", "tags": "101011110001111000100001101100000001100111100011101010011100011000010001112212221112122122111221222121121112122221211122121121211122221121211122111111111111111111111111111111", "positions_angstrom": [[1.366, 5.434, 12.792], [3.743, 7.962, 6.355], [10.446, 8.194, 13.544], [6.683, 7.696, 8.25], [10.099, 7.515, 12.117], [1.347, 7.907, 9.627], [6.964, 10.15, 11.894], [2.724, 5.635, 9.41], [7.82, 4.75, 7.408], [2.595, 2.684, 7.684], [5.491, 1.182, 6.521], [3.25, 10.434, 13.173], [2.141, 4.18, 12.092], [5.844, 0.448, 12.747], [6.4, 9.906, 10.39], [7.615, 5.301, 8.926], [2.109, 6.927, 8.664], [10.08, 1.79, 8.52], [6.424, 6.777, 10.706], [6.416, 6.373, 9.134], [4.412, 10.348, 8.483], [3.906, 3.559, 8.003], [4.159, 0.345, 6.947], [7.296, 3.063, 17.664], [7.327, 8.701, 12.48], [9.396, 4.462, 7.244], [3.933, 2.358, 12.682], [4.215, 0.755, 10.761], [6.806, 7.455, 6.638], [1.114, 6.364, 7.532], [6.284, 1.548, 9.018], [2.072, 2.208, 9.12], [2.573, 7.153, 5.503], [4.028, 4.717, 9.124], [5.128, 5.672, 8.471], [0.258, 1.868, 11.084], [0.024, 8.801, 9.516], [6.64, 1.864, 7.452], [7.368, 5.939, 6.382], [2.568, 6.284, 13.49], [3.11, 10.203, 14.782], [0.738, 6.461, 11.685], [0.529, 8.381, 15.08], [9.496, 8.738, 6.71], [3.752, 9.564, 6.055], [1.523, 3.654, 7.011], [4.309, 0.842, 12.369], [0.711, 1.403, 9.584], [4.341, 3.997, 10.541], [0.493, 5.216, 5.315], [8.711, 6.613, 12.195], [6.892, 3.44, 7.175], [8.686, 3.374, 12.355], [9.544, 8.254, 8.271], [1.056, 6.641, 5.94], [9.791, 8.599, 10.947], [4.811, 7.853, 12.747], [0.674, 10.288, 9.479], [3.296, 7.754, 7.919], [2.926, 1.389, 6.794], [8.011, 1.134, 7.055], [4.449, 9.428, 15.275], [3.734, 3.813, 12.047], [10.473, 7.84, 5.758], [5.292, 7.533, 6.022], [9.605, 1.288, 7.026], [10.063, 10.273, 6.645], [5.34, 0.394, 9.665], [0.107, 3.94, 6.307], [7.954, 8.522, 6.168], [10.096, 2.412, 5.918], [7.086, 7.128, 12.152], [10.489, 2.492, 19.522], [8.697, 9.381, 21.342], [2.227, 4.056, 23.707], [8.946, 0.555, 25.089], [8.429, 7.532, 17.178], [4.945, 7.561, 23.514], [3.7, 0.558, 25.099], [6.361, 2.307, 23.989], [2.482, 6.063, 18.255], [7.209, 9.347, 19.88], [2.006, 2.077, 20.087], [10.197, 4.06, 23.503], [3.814, 2.563, 20.826], [10.196, 0.558, 23.507], [4.996, 2.311, 25.465], [3.053, 0.166, 20.704], [4.946, 0.561, 23.511], [1.113, 5.808, 23.989], [8.94, 2.372, 21.67], [5.55, 4.481, 16.101], [6.106, 2.307, 21.916], [10.195, 7.559, 23.504], [2.226, 7.56, 23.709], [3.8, 5.628, 21.272], [10.244, 2.31, 25.463], [7.804, 9.308, 25.513], [7.803, 5.803, 25.518], [8.56, 5.046, 13.823], [6.361, 9.308, 23.991], [6.001, 4.419, 19.699], [2.419, 9.257, 18.318], [2.553, 2.308, 25.524], [9.916, 7.659, 21.354], [9.854, 0.654, 21.428], [1.517, 4.157, 20.196], [2.554, 9.308, 25.524], [5.926, 0.337, 19.782], [3.698, 7.558, 25.101], [7.475, 0.557, 23.697], [4.946, 4.065, 23.513], [2.226, 0.558, 23.711], [5.884, 9.295, 21.812], [1.113, 2.307, 23.992], [1.418, 4.253, 16.373], [2.14, 6.052, 20.32], [8.632, 7.642, 19.316], [10.245, 9.304, 25.463], [8.95, 7.554, 25.09], [10.054, 3.964, 21.233], [7.802, 2.305, 25.512], [4.93, 0.75, 21.352], [4.951, 7.425, 21.442], [1.112, 9.307, 23.992], [5.116, 4.01, 21.351], [7.476, 4.058, 23.699], [6.141, 7.544, 19.864], [8.306, 0.601, 11.796], [0.773, 9.26, 21.875], [7.472, 7.556, 23.705], [3.698, 4.057, 25.1], [10.244, 5.805, 25.46], [8.949, 4.055, 25.088], [6.278, 5.833, 21.86], [8.742, 4.114, 19.524], [4.995, 5.808, 25.475], [9.554, 1.978, 17.132], [2.552, 5.808, 25.52], [7.432, 5.778, 19.91], [8.403, 5.892, 15.601], [3.185, 8.017, 20.691], [4.997, 9.31, 25.47], [6.358, 5.805, 23.996], [0.809, 7.705, 19.833], [6.149, 9.602, 16.152], [0.088, 5.017, 13.694], [8.903, 2.305, 18.649], [1.662, 9.538, 15.017], [2.754, 1.797, 18.195], [6.67, 6.119, 13.343], [4.43, 6.465, 13.702], [5.077, 0.332, 17.346], [1.263, 5.834, 16.963], [6.902, 8.06, 15.698], [7.004, 0.258, 15.285], [3.094, 1.173, 15.512], [9.56, 1.794, 12.574], [0.976, 2.128, 21.861], [7.218, 9.234, 17.775], [7.847, 3.578, 14.975], [7.324, 5.868, 17.781], [8.939, 5.822, 21.327], [7.178, 4.434, 16.503], [1.363, 7.06, 15.59], [9.81, 8.556, 16.097], [4.116, 1.881, 16.967], [0.866, 6.002, 21.861], [0.719, 0.237, 19.824], [4.611, 4.708, 13.038], [8.501, 0.728, 19.454], [10.157, 6.117, 17.601], [4.532, 6.753, 15.357], [1.922, 9.311, 19.928]]}, "run_times": ["melt and quench of 2 cells with the learned potential PET-MAD, 64 runs (174 atoms): 2,649 to 7,517 s each on 4 vCPUs (AMD EPYC, Intel Xeon).", "r²SCAN relaxation, 128 runs (174 atoms): 119 to 996 s each on 16 vCPUs (AMD EPYC, Intel Xeon).", "HSE06 single point, 4 runs (174 atoms): 611 to 1,104 s each on 16 vCPUs (AMD EPYC, Intel Xeon)."]}